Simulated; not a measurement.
{"material": "amorphous SiO₂/largely crystalline HfO₂ with an oxide layer of 50% Ga and 50% Sc, at 3.6×10¹⁴ cations/cm²", "family": "thinner and thicker dipole layers between amorphous silica and largely crystalline hafnia", "design": {"dopant": "Sc", "codopant": "Ga", "share": 50, "cations": 4}, "added_cations_1e14_per_cm2": {"Ga": 1.81, "Sc": 1.81}, "method": "Learned potentials made this structure. NEP89 quenched the two films, and PET-MAD relaxed them, and then, with every mass set to 25 u, melted the middle of the stack at 5000 K, held it at 3200 K for 4.5 ps, cooled it to 1400 K in 9 ps and then to 100 K, and relaxed it. r²SCAN at 500 eV (PAW, Γ point, dipole correction) then relaxed it for up to 12 steps, towards 0.12 eV/Å. Atoms tagged 0 stayed where the potentials put them, and those tagged 2 moved as one body. The undoped stacks' and crystalline oxides' values were calculated beforehand in the DFT code, with the same PAW files. A threshold shift is the vacuum step of a blank, which is the same stack with a layer of HfO₂, less this stack's. The blank's layer has as many cations as this one. What HSE06 adds to the blank is taken from a blank with eight. No cell was tested for whether bonds still join the silica to the hafnia.", "check_against_measurements": "At this dose the method failed its check. With La, Al and Y, mean shifts from the blank were 0.165 V off, where predicting no shift gives 0.166, though the three came out in the measured order. From the stack with no layer, which wasn't the check's zero, they were 0.05 V off. The measured values were interpolated or scaled from other doses, and the other elements and quantities are unchecked at this one. No measured shift was compared for Ga. Measured with Sc alone, in other stacks: −0.05 V for a whole film of its oxide, with fixed charge taken out (Adachi et al., ECS Transactions 11(4), 157, 2007).", "limits": "There is no silicon channel, gate metal or fixed charge, and the layer was put at the interface by hand. The potentials have no explicit long-range electrostatics. PET-MAD's energies favour large dipoles more than r²SCAN's do, so it probably exaggerates differences between layers. The slab's free faces can set its gap. The melt's height is fixed by an assumed volume for each oxide, which the added thickness mostly repeats.", "note": "This is one small glass. Its step scatters from glass to glass by 0.6 to 1.2 V, depending on the layer, so only the mean of many is a prediction. A state's shares are as the DFT code divides it among the atoms, and another division would give other shares.", "zero_of_the_shifts": "The blank only adds HfO₂ to HfO₂, which should shift nothing, yet its vacuum step lies 0.21 ± 0.05 V from that of the stack with no layer, for an unknown cause. So the zero of these shifts is unsure by about that much, and those from the blank were mostly more negative than the measured ones. This layer's mean shift is negative from the blank and positive from the stack with no layer, so the calculation doesn't show which way it moves a threshold.", "threshold_shift_of_all_cells_V": {"mean": -0.055, "standard_error": 0.077, "cells": 127, "mean_from_the_stack_with_no_layer": 0.153}, "r2SCAN": {"vacuum_step_hafnia_less_silica_eV": -2.052, "slab_gap_eV": 4.28, "highest_filled_state_shares": {"O": 0.96, "Si": 0.03, "Hf": 0.0, "Sc": 0.0, "Ga": 0.01}, "lowest_empty_state_shares": {"O": 0.4, "Si": 0.01, "Hf": 0.58, "Sc": 0.01, "Ga": 0.0}, "threshold_shift_V": 1.132, "largest_force_left_eV_per_angstrom": 0.096, "dopants": {"Ga": {"effective_coordination_number": 4.28, "oxygen_bond_angstrom": 1.873, "share_of_its_oxygens_on_Si": 0.56, "share_of_its_oxygens_on_Hf": 0.67}, "Sc": {"effective_coordination_number": 3.58, "oxygen_bond_angstrom": 2.009, "share_of_its_oxygens_on_Si": 0.38, "share_of_its_oxygens_on_Hf": 0.88}}, "Si_O_Si_bridges": 42, "oxygens_on_one_Si": 12, "O_O_bonds": 0}, "structure_from_the_learned_potentials": {"cell_angstrom": [10.5, 10.5, 28.0], "elements": "O Si O Si O O O O O O Si O Si O O O O Si O Si O O O Si O O Si O O O O Si Si Si O O Si O Si O O O O O O O Si Si Si O Si O Si Si O Si O O O O Si O Si Si O O O O O O Si O O Hf O O Hf Hf Hf Hf O Hf O O Hf O Hf Hf Hf Hf O Hf O O O Hf O O Hf Hf O O O O O O O O O O O Hf Hf O O O O O Hf O Hf Hf O Hf Hf O O O Hf O O O O O O O Hf O O O O O O O Sc Ga Ga O O Sc O O O O", "tags": "0111001110100100101001000110011000001110001100011101000001111011111110112112122221121222211112211221122221221212112122212112111222211211111212111111111111", "positions_angstrom": [[3.092, 1.121, 7.854], [0.118, 8.834, 13.757], [5.463, 5.929, 9.778], [6.761, 8.595, 11.43], [2.183, 6.984, 6.063], [3.866, 6.94, 8.104], [1.878, 2.198, 9.886], [0.374, 6.635, 10.889], [9.184, 9.472, 14.281], [9.058, 6.115, 8.772], [1.82, 9.783, 11.377], [5.565, 9.463, 7.696], [1.804, 0.98, 8.82], [10.311, 4.354, 9.65], [3.583, 2.873, 6.04], [0.832, 9.074, 6.701], [9.019, 2.458, 10.835], [8.568, 6.41, 7.262], [1.662, 10.137, 9.791], [7.041, 9.083, 8.257], [3.903, 4.361, 8.337], [1.235, 5.345, 15.214], [1.005, 6.893, 8.374], [4.42, 4.039, 6.823], [9.868, 6.897, 6.372], [7.045, 6.97, 11.594], [8.294, 10.489, 13.344], [9.535, 0.22, 5.693], [8.294, 2.97, 8.323], [0.762, 2.812, 12.205], [2.748, 8.495, 11.611], [8.001, 0.454, 6.226], [0.483, 0.132, 6.428], [3.167, 1.306, 6.249], [6.786, 10.088, 5.488], [8.024, 4.979, 6.639], [3.943, 4.484, 12.618], [6.983, 4.023, 15.172], [8.552, 3.784, 14.871], [7.524, 7.674, 7.504], [7.779, 2.079, 6.047], [0.487, 0.898, 7.875], [6.92, 8.912, 9.843], [9.139, 5.292, 15.042], [7.997, 10.326, 7.755], [5.934, 3.531, 7.03], [3.774, 6.914, 6.459], [8.8, 3.669, 9.75], [2.089, 2.227, 11.487], [0.492, 9.401, 12.285], [7.532, 3.424, 6.971], [5.434, 4.845, 12.108], [3.947, 5.738, 9.21], [5.308, 9.598, 6.099], [4.627, 8.132, 5.747], [0.841, 7.464, 6.851], [4.285, 0.281, 5.681], [7.618, 4.57, 10.482], [7.888, 9.604, 12.079], [0.073, 7.208, 13.744], [9.68, 2.484, 12.302], [4.343, 5.45, 5.995], [0.045, 6.007, 9.447], [6.442, 5.571, 11.0], [8.913, 3.457, 13.328], [2.951, 5.784, 12.866], [3.337, 3.168, 11.904], [2.858, 5.631, 10.331], [9.538, 1.032, 13.026], [1.712, 0.873, 5.616], [10.39, 6.257, 15.05], [7.289, 0.846, 14.243], [3.796, 3.103, 20.505], [6.597, 8.58, 17.043], [4.79, 6.012, 16.336], [8.997, 8.349, 22.46], [1.292, 8.684, 17.044], [10.294, 3.098, 22.088], [2.382, 8.351, 20.987], [5.046, 3.099, 22.089], [6.517, 10.099, 20.698], [6.127, 0.929, 15.929], [2.349, 6.678, 16.937], [9.046, 6.598, 20.502], [9.136, 10.016, 18.395], [8.996, 1.351, 22.46], [10.293, 6.598, 22.088], [10.295, 10.098, 22.089], [7.631, 1.348, 20.984], [3.233, 6.112, 15.022], [2.584, 8.34, 18.864], [3.719, 3.148, 18.357], [4.648, 2.315, 16.719], [9.046, 10.097, 20.502], [3.748, 8.351, 22.463], [6.44, 4.879, 16.964], [4.51, 0.926, 14.592], [3.747, 4.855, 22.464], [2.381, 4.852, 20.988], [3.864, 6.531, 18.348], [7.486, 6.687, 16.915], [0.938, 4.849, 22.51], [3.747, 1.352, 22.462], [8.997, 4.85, 22.46], [1.268, 6.6, 20.699], [7.025, 2.935, 17.406], [9.047, 3.099, 20.501], [6.19, 8.348, 22.508], [1.494, 1.733, 14.859], [6.519, 3.098, 20.699], [2.478, 3.542, 16.767], [5.045, 10.098, 22.089], [3.272, 2.401, 15.178], [7.846, 8.372, 18.822], [6.189, 1.348, 22.51], [10.242, 7.189, 16.383], [1.268, 3.099, 20.7], [1.268, 10.101, 20.7], [7.632, 4.848, 20.984], [8.435, 1.339, 18.901], [2.38, 1.35, 20.988], [9.124, 6.67, 18.246], [10.378, 8.303, 18.546], [7.631, 8.349, 20.985], [3.884, 10.006, 18.402], [2.494, 4.867, 18.866], [1.005, 9.369, 14.998], [3.796, 10.1, 20.504], [5.044, 6.598, 22.088], [6.517, 6.598, 20.697], [3.797, 6.602, 20.504], [7.845, 4.933, 18.757], [2.952, 1.336, 18.872], [0.939, 8.349, 22.512], [5.834, 9.316, 15.358], [5.667, 0.019, 17.693], [8.784, 3.153, 18.17], [5.038, 4.752, 18.478], [10.212, 4.855, 17.933], [0.939, 1.348, 22.512], [5.43, 8.986, 12.224], [6.189, 4.848, 22.51], [5.07, 8.114, 18.271], [2.878, 9.849, 16.773], [4.48, 9.421, 13.862], [1.376, 4.953, 17.219], [2.092, 6.798, 11.485], [3.41, 7.901, 14.495], [0.207, 0.037, 17.243], [10.448, 0.81, 15.393], [3.947, 4.105, 14.244], [2.42, 0.692, 12.01], [9.296, 2.751, 15.982], [7.961, 10.088, 16.768]]}, "structure_after_r2SCAN": {"cell_angstrom": [10.5, 10.5, 28.0], "elements": "O Si O Si O O O O O O Si O Si O O O O Si O Si O O O Si O O Si O O O O Si Si Si O O Si O Si O O O O O O O Si Si Si O Si O Si Si O Si O O O O Si O Si Si O O O O O O Si O O Hf O O Hf Hf Hf Hf O Hf O O Hf O Hf Hf Hf Hf O Hf O O O Hf O O Hf Hf O O O O O O O O O O O Hf Hf O O O O O Hf O Hf Hf O Hf Hf O O O Hf O O O O O O O Hf O O O O O O O Sc Ga Ga O O Sc O O O O", "tags": "0111001110100100101001000110011000001110001100011101000001111011111110112112122221121222211112211221122221221212112122212112111222211211111212111111111111", "positions_angstrom": [[3.092, 1.121, 7.854], [0.338, 8.775, 13.672], [5.482, 5.918, 9.758], [6.853, 8.576, 11.414], [2.183, 6.984, 6.063], [3.866, 6.94, 8.104], [1.913, 2.19, 9.882], [0.394, 6.596, 10.885], [9.4, 9.38, 14.196], [9.058, 6.115, 8.772], [1.969, 9.731, 11.298], [5.565, 9.463, 7.696], [1.804, 0.98, 8.82], [10.358, 4.347, 9.586], [3.583, 2.873, 6.04], [0.832, 9.074, 6.701], [9.144, 2.426, 10.772], [8.568, 6.41, 7.262], [1.725, 10.114, 9.741], [7.041, 9.083, 8.257], [3.903, 4.361, 8.337], [1.51, 5.282, 15.152], [1.005, 6.893, 8.374], [4.42, 4.039, 6.823], [9.868, 6.897, 6.372], [7.129, 6.955, 11.539], [8.515, 10.424, 13.284], [9.535, 0.22, 5.693], [8.294, 2.97, 8.323], [0.911, 2.788, 12.192], [2.864, 8.416, 11.496], [8.001, 0.454, 6.226], [0.483, 0.132, 6.428], [3.167, 1.306, 6.249], [6.786, 10.088, 5.488], [8.024, 4.979, 6.639], [4.059, 4.462, 12.55], [7.241, 3.987, 15.103], [8.802, 3.752, 14.777], [7.524, 7.674, 7.504], [7.779, 2.079, 6.047], [0.487, 0.898, 7.875], [6.943, 8.936, 9.84], [9.407, 5.252, 14.93], [7.997, 10.326, 7.755], [5.934, 3.531, 7.03], [3.774, 6.914, 6.459], [8.857, 3.652, 9.718], [2.22, 2.18, 11.462], [0.644, 9.354, 12.203], [7.532, 3.424, 6.971], [5.547, 4.83, 12.067], [3.947, 5.738, 9.21], [5.308, 9.598, 6.099], [4.627, 8.132, 5.747], [0.841, 7.464, 6.851], [4.285, 0.281, 5.681], [7.683, 4.544, 10.461], [8.019, 9.547, 12.052], [0.381, 7.147, 13.652], [9.838, 2.434, 12.218], [4.343, 5.45, 5.995], [0.054, 6.002, 9.43], [6.512, 5.564, 10.94], [9.066, 3.403, 13.234], [3.07, 5.756, 12.834], [3.476, 3.11, 11.888], [2.872, 5.567, 10.335], [9.75, 0.965, 12.921], [1.712, 0.873, 5.616], [10.674, 6.194, 14.957], [7.586, 0.842, 14.204], [4.181, 3.078, 20.388], [6.94, 8.586, 16.932], [5.068, 5.951, 16.254], [9.381, 8.325, 22.343], [1.618, 8.666, 16.904], [10.678, 3.074, 21.971], [2.767, 8.326, 20.87], [5.43, 3.074, 21.973], [6.902, 10.074, 20.581], [6.459, 0.988, 15.885], [2.636, 6.651, 16.851], [9.43, 6.573, 20.385], [9.495, 9.996, 18.281], [9.381, 1.327, 22.343], [10.678, 6.573, 21.971], [10.679, 10.073, 21.972], [8.015, 1.324, 20.867], [3.498, 6.082, 14.947], [2.929, 8.328, 18.743], [4.043, 3.135, 18.254], [4.979, 2.379, 16.621], [9.43, 10.073, 20.386], [4.132, 8.327, 22.346], [6.739, 4.86, 16.885], [4.822, 0.939, 14.56], [4.132, 4.831, 22.347], [2.766, 4.827, 20.871], [4.195, 6.52, 18.232], [7.782, 6.667, 16.813], [1.322, 4.824, 22.393], [4.132, 1.327, 22.346], [9.382, 4.826, 22.344], [1.653, 6.576, 20.582], [7.344, 2.883, 17.323], [9.432, 3.074, 20.385], [6.575, 8.323, 22.391], [1.795, 1.661, 14.764], [6.903, 3.074, 20.582], [2.735, 3.46, 16.707], [5.429, 10.073, 21.972], [3.552, 2.383, 15.102], [8.202, 8.36, 18.707], [6.574, 1.324, 22.394], [10.528, 7.158, 16.265], [1.652, 3.074, 20.584], [1.653, 10.076, 20.583], [8.016, 4.824, 20.868], [8.807, 1.318, 18.791], [2.765, 1.326, 20.871], [9.447, 6.647, 18.12], [10.729, 8.271, 18.416], [8.015, 8.325, 20.868], [4.208, 9.981, 18.278], [2.828, 4.854, 18.755], [1.252, 9.339, 14.878], [4.181, 10.076, 20.387], [5.429, 6.574, 21.971], [6.902, 6.574, 20.58], [4.181, 6.577, 20.387], [8.179, 4.902, 18.637], [3.296, 1.309, 18.761], [1.324, 8.325, 22.395], [6.154, 9.31, 15.278], [5.991, 0.017, 17.596], [9.116, 3.118, 18.038], [5.366, 4.738, 18.409], [10.529, 4.833, 17.829], [1.324, 1.324, 22.395], [5.541, 8.987, 12.225], [6.574, 4.823, 22.393], [5.4, 8.098, 18.13], [3.216, 9.83, 16.632], [4.699, 9.444, 13.906], [1.69, 4.921, 17.124], [2.117, 6.75, 11.476], [3.656, 7.876, 14.475], [0.547, 0.023, 17.119], [10.721, 0.784, 15.269], [4.16, 4.09, 14.176], [2.57, 0.64, 11.938], [9.579, 2.731, 15.868], [8.303, 10.102, 16.676]]}, "run_times": ["melt and quench of 2 cells with the learned potential PET-MAD, 64 runs (154 atoms): 1,962 to 5,348 s each on 4 vCPUs (AMD EPYC, Intel Xeon).", "r²SCAN relaxation, 128 runs (154 atoms): 89 to 797 s each on 16 vCPUs (AMD EPYC, Intel Xeon).", "HSE06 single point, 4 runs (154 atoms): 390 to 873 s each on 16 vCPUs (AMD EPYC, Intel Xeon)."]}